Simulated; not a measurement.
{"formula": "Zr7As4", "space_group": "C2/m", "property": "Bader charges", "method": {"name": "r²SCAN, with Bader's analysis of the density", "program": "our DFT code", "known_error": "In our tests on over 100 crystals, our DFT code's and VASP's mean charges of an element differed by 0.01 e in the median, and by about 0.3 e at most, in perchlorates, where our DFT code's match a calculation with all the electrons."}, "notes": ["Sites are numbered by element in the order of the structure's list, and are given only where an element's atoms differ by 0.05 e or more.", "A Bader charge is not an oxidation state: in a salt it's usually smaller, and in an alloy it also counts how the atoms share the space.", "Our own script averages the atoms' charges, and gives any maximum of the density on a bond between two like atoms of a non-metal or metalloid to those atoms.", "Electrons between the atoms, as in an electride, count as an atom's unless the density has a maximum there."], "values": {"mean_charges_e": {"Zr": 1.05, "As": -1.84}, "charges_of_unlike_sites_e": {"Zr1": 0.85, "Zr2": 0.82, "Zr3": 1.19, "Zr4": 1.16, "Zr5": 0.82, "Zr6": 1.19, "Zr7": 1.18, "Zr8": 0.98, "As1": -1.78, "As2": -1.9, "As3": -1.81, "As4": -1.85}, "mean_basin_volumes_Å3": {"Zr": 17.3, "As": 24.8}}, "structure": {"cell": {"a": 16.261, "b": 3.703, "c": 15.118, "beta": 104.88}, "sites": [["Zr", "2a", 0, 0, 0], ["Zr", "2d", 0, 0.5, 0.5], ["Zr", "4i", 0.0031, 0, 0.6642], ["Zr", "4i", 0.1793, 0, 0.5435], ["Zr", "4i", 0.1953, 0, 0.3082], ["Zr", "4i", 0.2056, 0, 0.7962], ["Zr", "4i", 0.3384, 0, 0.0325], ["Zr", "4i", 0.4299, 0, 0.8336], ["As", "4i", 0.062, 0, 0.8503], ["As", "4i", 0.1781, 0, 0.1088], ["As", "4i", 0.3698, 0, 0.34], ["As", "4i", 0.3729, 0, 0.6002]], "relaxed_in": "r²SCAN", "starting_structure": "a calculated one from the Materials Project"}, "ground_state": {"method": "r²SCAN", "program": "our DFT code", "energy_above_hull_meV_per_atom": 0, "magnetic_order": "none"}, "run_times": {"this_property": ["Our DFT code, r²SCAN single point with Bader charges (22 atoms, 225 k-points): 60 s on 16 vCPUs (Intel Xeon)."]}}